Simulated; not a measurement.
{"formula": "Ag2ZnAlS4", "space_group": "I-4", "property": "optical response and colour of a metal", "method": {"name": "r²SCAN", "program": "dft", "known_error": "In our tests on 21 metals, its reflectance near 633 nm missed the measured one by 4 percentage points in the median, but by 19 to 28 in copper, TiN and AuAl₂, and in an earlier test by 38 in VN."}, "notes": ["The spectrum is that of independent particles, without local fields or spin–orbit coupling. The free electrons' damping isn't calculated, but taken as 0.1 eV. The transitions between bands are smeared by 0.1 eV, and their lifetimes, which would smooth peaks and dips, are left out.", "A reflectance is a flat surface's at normal incidence, and the colour is that of its mirror reflection in daylight. They and ε are means over polarisations. The film is free-standing and has that mean ε, and the sunlight is AM1.5G. The sphere is far smaller than the wavelength, and a value for a range is a mean over photon energy.", "r²SCAN puts the filled d bands of Ag too high, so any transitions from them begin too low, in a true metal by some tenths of an eV.", "The lowest plasmon is taken as the first energy at which ε₁ rises through zero with an ε₂ under 2, or under 5 if that zero is sharp. The strongest peak of energy loss can lie far higher. Over 8 eV ε₁ often grazes zero, so the plasmon can be many eV wide, and another zero could have counted. Its energy hasn't been tested against measurement."], "values": {"unscreened_plasma_energy_of_free_electrons_eV": 1.84, "least_unscreened_plasma_energy_over_polarisations_eV": 1.65, "polarisation_of_plasmon_and_onset": "across c", "lowest_plasmon_eV": 16.24, "interband_onset_eV": null, "reflectance_percent": {"450 nm": 14, "550 nm": 10, "633 nm": 10, "650 nm": 10}, "permittivity_at_633_nm": {"ε1": 3.2, "ε2": 1.2}, "interband_ε2": {"0.5 eV": 15, "0.75 eV": 4.5, "1 eV": 4.5, "1.25 eV": 3.4, "1.5 eV": 1.8, "2 eV": 1.1, "3 eV": 0.63, "5 eV": 4.7}, "colour_CIELAB": {"L*": 39, "a*": 1, "b*": -9, "C*": 9}, "sunlight_absorbed_by_an_opaque_piece_percent": 80, "daylight_through_a_10_nm_film_percent": 90, "width_of_hyperbolic_range_eV": 0.0, "absorption_of_a_small_sphere_in_water_um2_per_um3": {"400 to 700 nm": 3.2, "700 to 1350 nm": 13}, "mean_interband_ε2_from_800_to_2500_nm": 4.7}, "structure": {"cell": {"a": 5.698, "c": 10.436}, "sites": [["Ag", "2a", 0, 0, 0], ["Ag", "2c", 0, 0.5, 0.25], ["Zn", "2b", 0, 0, 0.5], ["Al", "2d", 0, 0.5, 0.75], ["S", "8g", 0.2165, 0.2556, 0.6275]], "relaxed_in": "r²SCAN", "starting_structure": "a calculated one from the Alexandria database"}, "ground_state": {"method": "r²SCAN", "program": "dft", "energy_above_hull_meV_per_atom": 76, "magnetic_order": "none"}, "notes_on_the_results": {"notes": ["The free electrons' plasma energy is 1.84 eV (1.9 across c and 1.7 along c). The plasmon is given for light polarised across c, where the crystal conducts best. That polarisation's ε₁ first rises through zero at 0.85 eV, but with an ε₂ of 5.4 that is too damped to count as a plasmon. The lowest zero that is sharp, or has little loss, is the plasmon at 16.24 eV. By axis, the lowest plasmons are: none under 8 eV (a zero at 0.85 eV is too damped) across c and 1.33 eV (a zero at 0.29 eV is too damped) along c.", "For light polarised across c, the ε₂ of the transitions between bands is already over 1 at 0.3 eV, the lowest energy that is looked at, so no onset is given. But it falls under 1 higher up. Counting only energies below 5 eV, it stays there longest from 2.08 eV, and that stretch ends at 3.70 eV. A clear window, in which it stays under 1 just above the plasmon, is looked for only where the plasmon lies under 5 eV.", "Between 0.5 and 5 eV, a small sphere of it in water absorbs with its most prominent peak at 1.23 eV, where its cross-section for each volume is 23 μm² per μm³ and ε is −1.5 + 2.3i for the polarisation that absorbs most. The sphere's plasmon needs ε₁ near −3.5 and a small ε₂.", "From 0.85 eV to 1.21 eV, ε₁ is negative for one polarisation and positive for another, and that is the widest of several such stretches. But to count as hyperbolic it has to be larger in size than ε₂ in both, and no such range is 0.05 eV wide. Within that stretch it comes nearest at 1.04 eV, where ε is 1.5 + 5.3i across c and −1.4 + 4.4i along c."]}, "run_times": {"this_property": ["r²SCAN single point with independent-particle optics (8 atoms, 432 k-points, 88 bands, k·p interpolation between the k-points): 2.4 min on 4 vCPUs (Intel Xeon)."]}}